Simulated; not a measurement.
{"formula": "LaFeTeO6", "space_group": "P-31c", "property": "infrared spectrum", "method": {"name": "r²SCAN+U (U = 2.5 eV on Fe), from the harmonic vibrations at Γ and the Born charges, with those charges from Berry phases, and with the electronic permittivity in HSE06", "program": "dft", "known_error": "In our tests of r²SCAN on 200 measured infrared and Raman lines of 41 crystals, half of the frequencies were within 1.6% and nine in ten within 7%, soft ones worst, but no intensity was compared with a measurement; none of those tests was on a magnet."}, "notes": ["In our tests HSE06's electronic permittivity was 5% below the measured one in MnO, and 7 to 25% below PBEsol+U's in four oxides.", "By symmetry, the optical modes are 3A1g + 8Eg, seen in Raman spectra alone; 5A2u + 9Eu, seen in infrared spectra alone; and 4A1u + 5A2g, seen in neither.", "Only a few kinds of bond are examined in naming a mode's motion, so it may also stretch others.", "The magnetic order has less symmetry than the atoms, and the modes are averaged over its domains, so any splitting that it causes is left out.", "The lines are at their harmonic, transverse frequencies. Stability away from Γ wasn't calculated. Intensities are areas, averaged over directions and for a mole of the formula as it's written. A relative one has the largest as 100, and is null where symmetry forbids the line. Brackets give the direction of the field that is absorbed. Only the main shares of the kinetic energy are given.", "The values leave out spin–orbit coupling.", "The remaining notes are on the crystal's structure and ground state.", "In our tests on oxides, the gap in r²SCAN with a U missed measured ones by 0.5 eV on average, and was about as often too wide as too narrow.", "r²SCAN+U can choose the wrong magnetic order, or give one to a crystal that really has none."], "caution": "Some of these results are doubtful; see the notes after them.", "values": {"infrared_active_lines": 14, "strongest_line_cm-1": 472, "its_intensity_km_per_mol": 1657, "total_intensity_km_per_mol": 7430, "highest_polar_longitudinal_frequency_cm-1": 723, "lines": [{"frequency_cm-1": 85, "symmetry": "Eg", "relative_intensity": null, "raman_active": true, "kinetic_energy": "Te 46%, O 34%, Fe 20%"}, {"frequency_cm-1": 94, "symmetry": "Eu (⊥ c)", "relative_intensity": 0, "raman_active": false, "kinetic_energy": "La 99%"}, {"frequency_cm-1": 120, "symmetry": "Eu (⊥ c)", "relative_intensity": 25, "raman_active": false, "kinetic_energy": "La 65%, O 16%"}, {"frequency_cm-1": 124, "symmetry": "A2u (∥ c)", "relative_intensity": 14, "raman_active": false, "kinetic_energy": "La 48%, O 36%, Te 15%"}, {"frequency_cm-1": 126, "symmetry": "A2g", "relative_intensity": null, "raman_active": false, "kinetic_energy": "Te 50%, O 38%"}, {"frequency_cm-1": 159, "symmetry": "A2g", "relative_intensity": null, "raman_active": false, "kinetic_energy": "Fe 73%, Te 22%"}, {"frequency_cm-1": 166, "symmetry": "A2u (∥ c)", "relative_intensity": 0, "raman_active": false, "kinetic_energy": "Fe 69%, Te 20%"}, {"frequency_cm-1": 182, "symmetry": "A1u", "relative_intensity": null, "raman_active": false, "kinetic_energy": "La 97%"}, {"frequency_cm-1": 191, "symmetry": "Eu (⊥ c)", "relative_intensity": 0, "raman_active": false, "kinetic_energy": "O 96%"}, {"frequency_cm-1": 219, "symmetry": "Eg", "relative_intensity": null, "raman_active": true, "kinetic_energy": "O 95%"}, {"frequency_cm-1": 263, "symmetry": "A2u (∥ c)", "relative_intensity": 12, "raman_active": false, "kinetic_energy": "O 76%"}, {"frequency_cm-1": 292, "symmetry": "Eu (⊥ c)", "relative_intensity": 63, "raman_active": false, "kinetic_energy": "O 66%, Fe 32%"}, {"frequency_cm-1": 294, "symmetry": "A2g", "relative_intensity": null, "raman_active": false, "kinetic_energy": "O 84%"}, {"frequency_cm-1": 302, "symmetry": "A1u", "relative_intensity": null, "raman_active": false, "kinetic_energy": "O 99%"}, {"frequency_cm-1": 304, "symmetry": "Eg", "relative_intensity": null, "raman_active": true, "kinetic_energy": "O 59%, Fe 41%"}, {"frequency_cm-1": 329, "symmetry": "Eu (⊥ c)", "relative_intensity": 4, "raman_active": false, "kinetic_energy": "Fe 44%, Te 28%, O 27%"}, {"frequency_cm-1": 331, "symmetry": "A1g", "relative_intensity": null, "raman_active": true, "kinetic_energy": "O 100%"}, {"frequency_cm-1": 333, "symmetry": "Eg", "relative_intensity": null, "raman_active": true, "kinetic_energy": "O 37%, Fe 32%, Te 31%"}, {"frequency_cm-1": 393, "symmetry": "Eu (⊥ c)", "relative_intensity": 85, "raman_active": false, "kinetic_energy": "O 86%", "motion": "stretches Fe–O"}, {"frequency_cm-1": 406, "symmetry": "Eg", "relative_intensity": null, "raman_active": true, "kinetic_energy": "O 90%", "motion": "stretches Fe–O"}, {"frequency_cm-1": 467, "symmetry": "A2u (∥ c)", "relative_intensity": 55, "raman_active": false, "kinetic_energy": "O 71%, Fe 16%", "motion": "stretches Fe–O"}, {"frequency_cm-1": 472, "symmetry": "Eu (⊥ c)", "relative_intensity": 100, "raman_active": false, "kinetic_energy": "O 92%", "motion": "stretches Fe–O"}, {"frequency_cm-1": 479, "symmetry": "Eg", "relative_intensity": null, "raman_active": true, "kinetic_energy": "O 92%", "motion": "stretches Fe–O"}, {"frequency_cm-1": 526, "symmetry": "A2g", "relative_intensity": null, "raman_active": false, "kinetic_energy": "O 91%", "motion": "stretches Fe–O"}, {"frequency_cm-1": 557, "symmetry": "Eu (⊥ c)", "relative_intensity": 12, "raman_active": false, "kinetic_energy": "O 99%", "motion": "stretches Te–O"}, {"frequency_cm-1": 574, "symmetry": "Eg", "relative_intensity": null, "raman_active": true, "kinetic_energy": "O 99%", "motion": "stretches Te–O"}, {"frequency_cm-1": 587, "symmetry": "A1g", "relative_intensity": null, "raman_active": true, "kinetic_energy": "O 100%", "motion": "stretches Fe–O"}, {"frequency_cm-1": 590, "symmetry": "A1u", "relative_intensity": null, "raman_active": false, "kinetic_energy": "O 99%", "motion": "stretches Fe–O"}, {"frequency_cm-1": 612, "symmetry": "A2u (∥ c)", "relative_intensity": 41, "raman_active": false, "kinetic_energy": "O 88%", "motion": "stretches Te–O"}, {"frequency_cm-1": 646, "symmetry": "Eu (⊥ c)", "relative_intensity": 35, "raman_active": false, "kinetic_energy": "O 94%", "motion": "stretches Te–O"}, {"frequency_cm-1": 657, "symmetry": "Eg", "relative_intensity": null, "raman_active": true, "kinetic_energy": "O 94%", "motion": "stretches Te–O"}, {"frequency_cm-1": 708, "symmetry": "A1u", "relative_intensity": null, "raman_active": false, "kinetic_energy": "O 99%", "motion": "stretches Te–O"}, {"frequency_cm-1": 709, "symmetry": "A1g", "relative_intensity": null, "raman_active": true, "kinetic_energy": "O 100%", "motion": "stretches Te–O"}, {"frequency_cm-1": 716, "symmetry": "A2g", "relative_intensity": null, "raman_active": false, "kinetic_energy": "O 82%", "motion": "stretches Te–O"}]}, "structure": {"cell": {"a": 5.22, "c": 10.386}, "sites": [["La", "2b", 0, 0, 0], ["Fe", "2c", "1/3", "2/3", 0.25], ["Te", "2d", "2/3", "1/3", 0.25], ["O", "12i", 0.0144, 0.379, 0.645]], "relaxed_in": "r²SCAN+U (U = 2.5 eV on Fe)", "starting_structure": "a calculated one from the Materials Project"}, "ground_state": {"method": "r²SCAN+U", "program": "dft", "energy_above_hull_meV_per_atom": 0, "magnetic_order": "antiferromagnetic"}, "notes_on_the_results": {"notes": ["The second strongest line, at 393 cm⁻¹, is 85% as strong as the strongest, so a small error could make them change places.", "The Born charges, as means over directions and each element's atoms, are 4.53 for La, 3.41 for Fe, 5.12 for Te and −2.18 for O. A line's dipole needn't follow from the mean Born charges, since their principal values run from 2.37 to 3.92 for Fe, from 3.97 to 5.69 for Te and from −2.83 to −1.19 for O."]}, "run_times": {"this_property": ["r²SCAN+U finite-difference Γ-point phonons with their ground state (36 atoms, 36 k-points, spin-polarised): 18 min on 16 vCPUs (Intel Xeon).", "r²SCAN+U single point with Berry-phase polarisation, 28 runs (36 atoms, 72 k-points, spin-polarised): 42 s to 2.8 min each on 16 vCPUs, summing to 49 min.", "HSE06 single point (36 atoms, 8 k-points, spin-polarised): 80 s on 16 vCPUs (Intel Xeon).", "HSE06 DFPT permittivity and Born charges with their ground state (36 atoms, 8 k-points, further k-points of its own for the field's response, spin-polarised): 8.8 min on 32 vCPUs (Intel Xeon).", "Together these used 23 vCPU-hours."]}}